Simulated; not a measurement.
{"formula": "HoBi2O4I", "space_group": "P4/mmm", "property": "lattice thermal conductivity", "of": {"temperature_K": 600}, "method": {"name": "the phonons' Boltzmann equation with three-phonon, four-phonon and isotope scattering, and wave-like tunnelling between branches, on forces from r²SCAN", "program": "Our DFT code, phono3py 4.13 and FourPhonon 1.3, with our own scripts for the force constants", "known_error": "In our test of r²SCAN near 300 K on 7 crystals with such strongly damped phonons, it was typically a factor of 1.4 from the measured value, and mostly too low."}, "notes": ["The conductivity is a mean over directions, for the perfect lattice as it is at 0 K, whether or not that survives to this temperature.", "The force constants were fitted to the forces in 90 randomly displaced supercells, with Born charges found by perturbation theory in our DFT code with r²SCAN.", "The strongest bonds set the cubic forces' share, which says little of a loosely held atom.", "The carriers' medians are weighted by the heat that each mode carries, and that of the free path needn't be the product of the other two. These medians follow whichever modes still carry the heat, so more scattering can raise them.", "The carriers' speed along a direction is only its part that way, and the figures that name no direction are of the mean.", "Branches are counted from the lowest at each wavevector.", "The phonons' mesh has 1,125 wavevectors, and a listed mode's share of the heat is that of all its equivalent wavevectors together. The modes nearest Γ also stand for the longer waves that the mesh misses, so their shares, and those of the lowest frequencies, depend on the mesh. The four-phonon rates are sampled at random, so the lifetime and share of a mode that is scattered mostly that way can be far off.", "Tunnelling between branches is in the conductivity, and is left out of the shares of the heat and of the medians.", "The 4f levels of Ho, which scatter phonons and hold heat in a real crystal, are left out.", "Wavevectors q are in the reciprocal axes of the conventional cell.", "The vibrations are calculated without spin–orbit coupling, which can shift them with such heavy atoms.", "Our tests of these vibrations against measurement had no crystal with a partly filled 4f shell in the core.", "The remaining notes are on the crystal's structure and ground state.", "Ho is calculated as trivalent, with its 4f electrons held in the core, so their moment and levels are left out. Its PAW file is pslibrary's, regenerated with an added f projector that was set by agreement with VASP.", "The gap in r²SCAN is typically 20 to 30% too narrow, by our tests.", "With spin–orbit coupling a gap in r²SCAN is usually too narrow, so it needn't be nearer the real one than the gap without.", "The ground state's values with spin–orbit coupling are our DFT code's without it, plus the changes that VASP finds in r²SCAN, since our DFT code can't add it with our PAW files that hold 4f electrons in the core."], "caution": "Some of these results are doubtful; see the notes after them.", "structure": {"cell": {"a": 3.898, "c": 9.672}, "sites": [["Ho", "1a", 0, 0, 0], ["Bi", "2h", 0.5, 0.5, 0.2537], ["O", "4i", 0, 0.5, 0.1404], ["I", "1b", 0, 0, 0.5]], "relaxed_in": "r²SCAN", "starting_structure": "a measured one from the Crystallography Open Database"}, "values": {"conductivity_W_per_m_K": 2.6, "conductivity_by_axis_W_per_m_K": {"a": 3.5, "b": 3.5, "c": 0.74}, "isotopically_pure_conductivity_W_per_m_K": 2.6, "conductivity_in_100_nm_grains_W_per_m_K": 2.2, "conductivity_by_axis_within_one_100_nm_grain_W_per_m_K": {"a": 3.0, "b": 3.0, "c": 0.57}, "frequency_below_which_heat_is_carried_in_100_nm_grains_cm-1": {"50%": 71, "90%": 321}, "percent_of_heat_by_the_lowest_three_branches_in_100_nm_grains": 48, "lattice_thermal_diffusivity_mm2_per_s": 1.2, "isochoric_heat_capacity_MJ_per_m3_K": 2.17, "heat_carriers": {"median_free_path_nm": 6.6, "median_speed_km_per_s": 2.0, "median_lifetime_ps": 4.0, "percent_of_heat_capacity_that_carries_half_the_heat": 3.6}, "heat_carriers_along_the_best_direction": {"median_speed_km_per_s": 1.7, "median_lifetime_ps": 3.7, "percent_of_heat_capacity_that_carries_half_the_heat": 2.6}, "heat_carriers_along_the_worst_direction": {"median_speed_km_per_s": 1.5, "median_lifetime_ps": 21, "percent_of_heat_capacity_that_carries_half_the_heat": 0.09}, "frequency_below_which_heat_is_carried_cm-1": {"50%": 63, "90%": 310}, "percent_of_heat_by_frequency_cm-1": {"0 to 50": 43, "50 to 100": 34, "100 to 150": 7, "150 to 200": 1, "200 to 250": 1, "250 to 300": 4, "300 to 350": 6, "350 to 400": 2, "over 400": 3}, "percent_of_heat_by_branch": {"1": 14, "2": 22, "3": 18, "4": 6, "5": 5, "6": 5, "7 to 24": 29}, "modes_that_carry_the_most_heat": [{"branch": 2, "at": "q = (1/15, 0, 0)", "equivalent_wavevectors": 4, "frequency_cm-1": 17, "speed_km_per_s": 2.9, "lifetime_ps": 59, "percent_of_heat": 3.6}, {"branch": 3, "at": "q = (1/15, 0, 0)", "equivalent_wavevectors": 4, "frequency_cm-1": 25, "speed_km_per_s": 4.3, "lifetime_ps": 25, "percent_of_heat": 3.4}, {"branch": 1, "at": "q = (1/15, 0, 1/5)", "equivalent_wavevectors": 8, "frequency_cm-1": 19, "speed_km_per_s": 2.0, "lifetime_ps": 43, "percent_of_heat": 2.5}, {"branch": 2, "at": "q = (1/15, 0, 1/5)", "equivalent_wavevectors": 8, "frequency_cm-1": 21, "speed_km_per_s": 2.5, "lifetime_ps": 19, "percent_of_heat": 1.8}, {"branch": 2, "at": "q = (1/15, 1/15, 0)", "equivalent_wavevectors": 4, "frequency_cm-1": 18, "speed_km_per_s": 2.2, "lifetime_ps": 56, "percent_of_heat": 1.8}, {"branch": 3, "at": "q = (1/15, 0, 1/5)", "equivalent_wavevectors": 8, "frequency_cm-1": 30, "speed_km_per_s": 3.4, "lifetime_ps": 10, "percent_of_heat": 1.7}, {"branch": 3, "at": "q = (1/15, 1/15, 0)", "equivalent_wavevectors": 4, "frequency_cm-1": 38, "speed_km_per_s": 4.2, "lifetime_ps": 13, "percent_of_heat": 1.5}, {"branch": 2, "at": "q = (2/15, 1/15, 1/5)", "equivalent_wavevectors": 16, "frequency_cm-1": 33, "speed_km_per_s": 2.3, "lifetime_ps": 12, "percent_of_heat": 1.4}], "heat_capacity_weighted_anharmonic_linewidth_percent_of_frequency": 7.4, "cubic_forces_at_classical_thermal_displacements_percent_of_harmonic": 22, "four_phonon_percent_of_heat_carrying_phonons_scattering": 19, "tunnelling_percent_of_conductivity": 12}, "ground_state": {"method": "r²SCAN", "program": "our DFT code", "energy_above_hull_meV_per_atom": 0, "magnetic_order_without_4f_moments": "none"}, "notes_on_the_results": {"notes": ["The conductivity would be 31% higher without four-phonon scattering, and unchanged in the relaxation-time approximation.", "Our own correction for the longest sound waves, which phono3py's mesh samples poorly, gives 7% of the conductivity.", "The grains' walls are taken to scatter every phonon. The conductivity in grains includes 0.32 W/(m K) of tunnelling, which was calculated again with the walls' scattering added to the modes' widths. The values by axis within one grain include tunnelling.", "Tunnelling isn't calculated again for the mean values without four-phonon scattering and with one isotope of each element, but is held at 0.32 W/(m K).", "By the fitted force constants, the lowest optical mode at Γ is 58 cm⁻¹, moving the atoms mostly perpendicular to c, with 83% of its kinetic energy on I and 13% on Bi; and the lowest mode of the waves that double the cell, at Z, is 23 cm⁻¹, moving the atoms mostly perpendicular to c, with 67% of its kinetic energy on Bi and 25% on Ho. Under 40 cm⁻¹ the fit can be off by tens of cm⁻¹, and can hide a weak instability. A mode can be low because its atoms are heavy, so these shares needn't show which atom is held most loosely.", "At 600 K its phonons are strongly damped. Heat then also shifts their frequencies, which is left out, and can change the value by a third or more.", "A separate calculation of its harmonic spectrum, by frozen waves, found no imaginary mode at its own wavevectors.", "The remaining notes are on the crystal's structure and ground state.", "The ground state's band edges weren't searched for again with spin–orbit coupling, so its gap with that may be too wide."]}, "run_times": {"this_property": ["Drawing of randomly displaced supercells: 1 s on 4 vCPUs (AMD EPYC).", "Our DFT code, r²SCAN single point, 64 runs: from 13 s (24 atoms, 12 k-points) to 31 s (40 atoms, 2×2×2 k-mesh) on 4 vCPUs (AMD EPYC), summing to 26 min.", "Our DFT code, r²SCAN single point, 30 runs: from 10 s (40 atoms, 10 k-points) to 20 s (40 atoms, 3×3×3 k-mesh) on 16 vCPUs (AMD EPYC), summing to 6.7 min.", "Our DFT code, r²SCAN DFPT permittivity and Born charges with their ground state (8 atoms, 100 k-points, 400-point k-mesh for the field's response in a reduced basis, 864-point k-mesh for the sum of the electric susceptibility): 2.0 min on 4 vCPUs (AMD EPYC).", "phono3py and FourPhonon, phonon Boltzmann transport with three-phonon scattering and randomly sampled four-phonon processes, after a fit of force constants to given forces (8 atoms, 1,125 three-phonon q-points): 2.2 min on 16 vCPUs (Intel Xeon).", "Together these used 4.2 vCPU-hours."]}}